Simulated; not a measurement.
{"formula": "CsTlBr4", "space_group": "P2_12_12_1", "property": "large polarons", "method": {"name": "r²SCAN+rVV10, by Fröhlich's model and Feynman's solution of it, from the band masses, the Born charges and the vibrations at Γ, with the response to a field in r²SCAN", "program": "dft", "known_error": "In our tests on six simple semiconductors and halides, the electrons' coupling lay within 20% of the value that follows from measurements in five (listed by Devreese, arXiv:cond-mat/0004497) and was half of it in CuCl (whose measured phonon we took from memory), and holes, edges of d or f bands and compounds of Pb, Bi or Po weren't tested."}, "notes": ["Spin–orbit coupling is left out. Where an edge is made of the levels of Tl or Br, other than s levels, it can change that carrier's mass severalfold, and the other values change with the mass.", "Masses are in electron masses, at the polar phonons' energy from each band edge, and α is the Fröhlich coupling. The model leaves out short-range forces, which can trap a carrier whatever its α.", "Here k is in the reciprocal vectors of the cell that is given.", "The remaining notes are on the crystal's structure and ground state.", "The gap of a halide in r²SCAN+rVV10 is typically 25 to 35% too narrow, by our tests."], "caution": "Some of these results are doubtful; see the notes after them.", "structure": {"cell": {"a": 6.71, "b": 7.519, "c": 17.479}, "sites": [["Cs", "4a", 0.0909, 0.0413, 0.3674], ["Tl", "4a", 0.0826, 0.033, 0.6308], ["Br", "4a", 0.042, 0.0371, 0.1575], ["Br", "4a", 0.0815, 0.3022, 0.9574], ["Br", "4a", 0.0808, 0.6046, 0.7382], ["Br", "4a", 0.0891, 0.3263, 0.5507]], "relaxed_in": "r²SCAN+rVV10", "starting_structure": "a calculated one from the Materials Project"}, "values": {"electron_frohlich_coupling": null, "electron_polaron_binding_meV": null, "electron_polaron_mass_m_e": null, "hole_frohlich_coupling": null, "hole_polaron_binding_meV": null, "hole_polaron_mass_m_e": null, "mean_longitudinal_polar_phonon_meV": null}, "ground_state": {"method": "r²SCAN+rVV10", "program": "dft", "energy_above_hull_meV_per_atom": 4, "magnetic_order": "none"}, "notes_on_the_results": {"notes": ["A polar vibration is so soft that the coupling depends on small errors in the forces. The lowest polar one lies at 15 cm⁻¹, and its kinetic energy is 39% Br, 39% Tl and 22% Cs. Adding (2.5 meV)² to the square of each vibration's energy changes the coupling by more than our limit of 8%.", "ε∞ is 3.57 and ε₀ is 7.04, and 1/ε∞ − 1/ε₀, as a mean over directions, is 0.138. The longitudinal polar modes that screen most lie between 5 and 26 meV. One mean stands for them only roughly. Of all this, only ε∞ counts as a value.", "Electrons, at Γ: the conductivity mass is 0.66, and α uses ⟨√m⟩² = 0.66. Summed over the polar modes, α is 4.05, and with a mean phonon of 11 meV the length √(ħ/2mω) is 22.6 Å. The polaron is bound by 48.2 meV, and its mass is 1.7. None of these numbers for the electrons counts as a value, since they rest on that soft vibration.", "Holes, at the zone-boundary point k = (0, 0, 0.5): the conductivity mass is 2.5, and α uses ⟨√m⟩² = 3.8, over 2 bands. Summed over the polar modes, α is 9.48, and with a mean phonon of 11 meV the length √(ħ/2mω) is 9.4 Å. The polaron is bound by 141 meV, and its mass is 2300. With the band's anisotropy, the coupling is taken to add to the polaron's mass as α = 15.50 would in a round band. The bands' mixing, which is left out, would make the polaron heavier. By direction and band, the masses run from about 0.89 to 50 or more, so one mass stands for them only roughly. The polaron's binding and mass are unsure, since so strongly coupled a carrier may well trap itself and hop, which a large polaron's model doesn't describe. None of these numbers for the holes counts as a value, since they rest on that soft vibration.", "The lowest vibration at Γ, at 15 cm⁻¹, is too near zero to tell whether the crystal would distort."]}, "run_times": {"this_property": ["r²SCAN+rVV10 finite-difference Γ-point phonons with their ground state (24 atoms, 18 k-points): 3.4 min on 16 vCPUs (AMD EPYC).", "r²SCAN DFPT permittivity and Born charges with their ground state (24 atoms, 18 k-points, further k-points of its own for the field's response): 30 s on 16 vCPUs (AMD EPYC).", "r²SCAN+rVV10 single point with band energies, 2 runs (24 atoms, 12 k-points, bands at 56 k-points): 24 to 42 s each on 16 vCPUs.", "Together these used 80 vCPU-minutes."]}}